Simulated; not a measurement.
{"formula": "Sr3Pt4Sb4", "space_group": "Immm", "property": "plasma frequency and Fermi velocity", "method": {"name": "r²SCAN+rVV10", "program": "The DFT code and BoltzTraP2 26.3.1", "known_error": "In our tests on 28 metals, its plasma frequencies missed the measured ones by 13% in the median and were mostly too high, most of all in the magnets Fe and FeSn, at 1.7 and 2.6 times the measured."}, "notes": ["BoltzTraP2 interpolated the bands from 963 irreducible k-points. The sums over the Fermi surface are at 300 K, without spin–orbit coupling. The plasma frequency is Drude's, unscreened. All electrons are taken to have one mean free path λ, which isn't calculated. Correlations that make electrons heavier are left out."], "values": {"plasma_frequency_eV": 3.53, "rms_fermi_velocity_1e5_m_per_s": 4.94, "resistivity_times_mean_free_path_1e-16_ohm_m2": 21.0, "lowest_plasma_frequency_eV": 2.85, "highest_plasma_frequency_eV": 4.11, "resistivity_times_mean_free_path_along_best_axis_1e-16_ohm_m2": 16.9, "resistivity_times_mean_free_path_along_worst_axis_1e-16_ohm_m2": 30.0}, "structure": {"cell": {"a": 4.554, "b": 4.617, "c": 26.234}, "sites": [["Sr", "2a", 0, 0, 0], ["Sr", "4j", 0.5, 0, 0.3491], ["Pt", "4i", 0, 0, 0.2498], ["Pt", "4j", 0.5, 0, 0.0986], ["Sb", "4i", 0, 0, 0.4447], ["Sb", "4j", 0.5, 0, 0.1974]], "relaxed_in": "r²SCAN+rVV10", "starting_structure": "a calculated one from the Alexandria database"}, "ground_state": {"method": "r²SCAN+rVV10", "program": "dft", "energy_above_hull_meV_per_atom": 34, "magnetic_order": "none"}, "notes_on_the_results": {"notes": ["The plasma frequency is 4.11 eV along b, 3.53 along a and 2.85 along c, with a root mean square of 3.53. On their own k-mesh, these sums have 0.49 states per eV and atom at the Fermi level.", "The resistivity times λ is 16.9 × 10⁻¹⁶ Ω m² along b, 19.9 along a and 30.0 along c, with a harmonic mean of 21.0."]}, "run_times": {"this_property": ["r²SCAN+rVV10 single point with band energies, 7 runs (11 atoms, 200 k-points): from 12 s (bands at 66 k-points) to 40 s (bands at 963 k-points) on 16 vCPUs (AMD EPYC), summing to 2.9 min.", "BoltzTraP2, band interpolation and Boltzmann transport, 4 runs (11 atoms, 6 bands): from 5 s (388 irreducible k-points) to 11 s (963 irreducible k-points) on 4 vCPUs (AMD EPYC), summing to 28 s.", "Together these used 48 vCPU-minutes."]}}